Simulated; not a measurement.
{"formula": "CsGdZnS3", "space_group": "Cmcm", "property": "electric field gradients and quadrupole couplings", "method": {"name": "r²SCAN+rVV10", "program": "dft", "known_error": "In our tests on 74 crystals, none a known magnet or with a U, 83 quadrupole couplings lay typically 10% from the measured ones, but small ones can be far off, and in four salts with nearly degenerate d orbitals Fe's Mössbauer splittings were mostly 1.6 to 3 times too large."}, "notes": ["The gradients are for atoms at rest. Vzz is the tensor's principal value of largest size. A coupling is the size of eQVzz/h, for the isotope's tabulated quadrupole moment Q (Stone, IAEA, INDC(NDS)-0833, 2021). A site's number counts its element's sites in the structure's order.", "Spin–orbit coupling is left out, which can move the gradients at and beside Gd. In our tests it moved some heavy elements' by next to nothing, and Bi's in Bi₂Se₃ by over half.", "The gradient at Gd is less sure than the known error says: in our tests on three metals, Gd's was 0.4 to 1.6 times the measured one.", "The gradients are those of the magnetic state, whose order, uneven filling of the orbitals or slight distortion can give a site a gradient or an asymmetry that the structure's symmetry forbids. Where it makes a site's atoms differ, the largest is given. An NQR line leaves out the hyperfine field of that order, which would split it.", "The remaining notes are on the crystal's structure and ground state.", "The gap in r²SCAN+rVV10 is typically 20 to 30% too narrow, by our tests.", "r²SCAN+rVV10 can choose the wrong magnetic order, or give one to a crystal that really has none."], "values": {"sites": {"Cs": {"Vzz_1e21_V_per_m2": 6.19, "asymmetry": 0.51, "isotope": "133Cs", "quadrupole_coupling_size_MHz": 0.513, "highest_NQR_line_MHz": 0.107}, "Gd": {"Vzz_1e21_V_per_m2": 6.93, "asymmetry": 0.44, "isotope": "155Gd", "quadrupole_coupling_size_MHz": 213, "highest_NQR_line_MHz": 110}, "Zn": {"Vzz_1e21_V_per_m2": -4.83, "asymmetry": 0.03, "Vzz_axis": "along c", "isotope": "67Zn", "quadrupole_coupling_size_MHz": 14.3, "highest_NQR_line_MHz": 4.27}, "S1": {"Vzz_1e21_V_per_m2": 6.05, "asymmetry": 0.55, "isotope": "33S", "quadrupole_coupling_size_MHz": 10.1, "highest_NQR_line_MHz": 5.33}, "S2": {"Vzz_1e21_V_per_m2": 7.33, "asymmetry": 0.04, "isotope": "33S", "quadrupole_coupling_size_MHz": 12.3, "highest_NQR_line_MHz": 6.16}}}, "structure": {"cell": {"a": 4.021, "b": 15.247, "c": 10.623}, "sites": [["Cs", "4c", 0, 0.2613, 0.25], ["Gd", "4a", 0, 0, 0], ["Zn", "4c", 0, 0.5412, 0.25], ["S", "4c", 0, 0.9499, 0.25], ["S", "8f", 0, 0.3832, 0.5626]], "relaxed_in": "r²SCAN+rVV10", "starting_structure": "a calculated one, made by putting other elements into a structure from the Materials Project or the Crystallography Open Database and relaxing it with the learned potential PET-OMat"}, "ground_state": {"method": "r²SCAN+rVV10", "program": "dft", "energy_above_hull_meV_per_atom": 0, "magnetic_order": "antiferromagnetic"}, "run_times": {"this_property": ["r²SCAN+rVV10 single point with electric field gradients (24 atoms, 72 k-points, spin-polarised): 93 s on 16 vCPUs (Intel Xeon)."]}}